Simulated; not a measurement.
{"formula": "Ag2AlF6", "space_group": "P2_1/c", "property": "relaxed structure and formation energy", "method": {"name": "r²SCAN", "program": "dft", "known_error": "On oxides and halides in our tests, it missed measured formation enthalpies by 0.07 eV per atom and volumes by 1% on average. Its competing phases and elements may have used any of our builds. Put on one zero, their energies agreed within 0.13 meV per atom in nine of ten, but about one magnetic run in fifty ended in another state."}, "notes": ["A learned potential took the relaxation's first steps, and DFT finished it. No distortion of lower symmetry was looked for, except any that an order of spins or orbitals brings, so the crystal may be unstable against one.", "The hull is built from a list of measured and predicted phases of these elements, in the same method. Most of those were relaxed by a learned potential and then loosely by DFT, which in a few left the potential's cell as it was.", "In our tests the cohesive energies of 22 transition metals missed by 0.4 eV per atom on average, and a compound carries its elements' errors in proportion.", "A label such as F1 counts that element's sites, in the structure's order.", "The formation energy is relative to fcc Ag, fcc Al and F₂ molecules.", "Our list of phases has no other structure of this formula, so none was compared.", "Without a U, r²SCAN can turn an insulating oxide or halide with moments into a metal.", "r²SCAN can give a metal moments that are too large, or that the real one lacks, and can choose the wrong order."], "caution": "Some of these results are doubtful; see the notes after them.", "structure": {"cell": {"a": 5.518, "b": 5.588, "c": 9.699, "beta": 122.45}, "sites": [["Ag", "4e", 0.3162, 0.0843, 0.7884], ["Al", "2a", 0, 0, 0], ["F", "4e", 0.024, 0.1025, 0.1874], ["F", "4e", 0.2357, 0.7464, 0.6098], ["F", "4e", 0.3113, 0.1766, 0.053]], "relaxed_in": "r²SCAN", "before_relaxation": {"source": "a calculated one from the Alexandria database", "space_group": "P2_1/c", "cell": {"a": 5.6, "b": 5.711, "c": 9.984, "beta": 122.76}, "sites": [["Ag", "4e", 0.3129, 0.0768, 0.788], ["Al", "2a", 0, 0, 0], ["F", "4e", 0.0223, 0.1108, 0.1823], ["F", "4e", 0.2405, 0.7396, 0.6145], ["F", "4e", 0.308, 0.1756, 0.0488]]}}, "values": {"formation_energy_eV_per_atom": -2.392, "energy_above_hull_meV_per_atom": 42, "cohesive_energy_eV_per_atom": 4.01, "band_gap_eV": 0.0, "states_at_fermi_level_per_eV_per_atom": 0.19, "unenhanced_sommerfeld_coefficient_mJ_per_K2_per_mol_of_atoms": 0.44, "density_g_per_cm3": 4.69, "volume_Å3_per_atom": 14.02, "magnetic_order": "ferromagnetic", "kind_of_order_is_decided_in_this_method": false, "net_moment_μB_per_formula_unit": 1.0, "dimensions_of_bonding": 3, "is_polar": false, "nearest_neighbours_Å": {"Al–F": 1.8, "Ag–F": 2.22}, "neighbours": {"Ag": "7 F at 2.22 to 2.63 Å", "Al": "6 F (4 at 1.80 and 2 at 1.84 Å) [AlF₆ octahedron]", "F1": "1 Al at 1.84 Å and 2 Ag at 2.22 and 2.27 Å", "F2": "1 Al at 1.80 Å and 2 Ag at 2.30 and 2.44 Å", "F3": "1 Al at 1.80 Å and 3 Ag (1 at 2.31 and 2 at 2.63 Å)"}, "shortest_distances_of_other_pairs_Å": {"Ag–Al": 3.22, "Ag–Ag": 3.59}, "lowest_mixture_of_other_formulas": [{"formula": "Ag2AlF5", "space_group": "Immm", "share_of_atoms": 0.444, "formation_energy_eV_per_atom": -2.545, "structure_is_from": "Alexandria"}, {"formula": "AgF2", "space_group": "Pbca", "share_of_atoms": 0.333, "formation_energy_eV_per_atom": -1.328, "structure_is_from": "the Materials Project"}, {"formula": "AlF3", "space_group": "R-3c", "share_of_atoms": 0.222, "formation_energy_eV_per_atom": -3.87, "structure_is_from": "the Materials Project"}], "energy_above_that_mixture_meV_per_atom": 42}, "notes_on_the_results": {"notes": ["The states at the Fermi level are averaged over about 0.1 eV. Its bands overlap so little that this average may be what gives it most of them, so they and the Sommerfeld coefficient are only rough.", "Through its 7 F, Ag shares edges with 3 Ag and 3 Al, and corners with 4 Ag and 1 Al. Through its 6 F, Al shares edges with 6 Ag, and corners with 2 Ag.", "The relaxed crystal is itself among the listed phases, one from Alexandria.", "The magnetic order is undecided, since the lowest states are too close to rank with confidence.", "It has no gap, as the valence and conduction bands overlap, by at least 0.12 eV."]}, "run_times": {"relaxation_and_ground_state": ["The learned potential PET-MAD, first guess at the structure, which DFT may not use (18 atoms): 20 s on 4 vCPUs (Intel Xeon).", "r²SCAN single point, 2 runs (18 atoms): 16 s (36 k-points, spin-polarised) and 17 s (120 k-points, light settings) on 4 vCPUs (AMD EPYC).", "r²SCAN single point, 16 runs (spin-polarised): from 8 s (18 atoms, 120 k-points, light settings) to 52 s (36 atoms, 180 k-points) on 16 vCPUs (AMD EPYC), summing to 4.9 min.", "r²SCAN relaxation (18 atoms, 168 k-points, spin-polarised, 6 steps): 42 s on 16 vCPUs (AMD EPYC).", "r²SCAN single point, 2 runs (18 atoms, 120 k-points, spin-polarised, light settings): 45 to 46 s each on 16 vCPUs (AMD EPYC).", "r²SCAN single point with band energies, 4 runs (18 atoms, 360 k-points, spin-polarised): from 27 s (bands at 87 k-points) to 55 s (bands at 261 k-points) on 16 vCPUs (AMD EPYC), summing to 2.4 min.", "Together these used 2.6 vCPU-hours."]}}